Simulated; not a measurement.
{"defect": "a vacancy of P", "place": "4.9 Å into the InP from interface 2, the lower cation-terminated (001) face of InP under Al₂O₃", "stack": "Al₂O₃ on In-terminated InP(001)", "series": ["the P vacancy in a stack of Al₂O₃ on In-terminated InP(001), by its depth at interface 2, the lower cation-terminated (001) face of InP under Al₂O₃"], "model": "The clean cell has 262 atoms and is 11.8 × 11.8 Å in the plane. It repeats 19 Å of InP and 13 Å of amorphous Al₂O₃, with no vacuum. The cell is a periodic stack of 19 Å of InP(001), at its own r²SCAN lattice in the plane, and 13 Å of amorphous Al₂O₃, of about 3.2 g/cm³. The channel's two faces have 34 In–O and 2 In–H bonds. The film has just enough oxygen to close every shell. The learned potentials NEP89 and PET-MAD melted the film and cooled it over about 140 ps, with restraints that kept the faces' chosen bonds, the layers and a small dipole, and kept it from crystallising. It was chosen from several such quenches for a clean gap and a weak field in the channel, in r²SCAN, as Al₂O₃ on cation-terminated In₀.₅Ga₀.₅As(001), whose elements were then changed. r²SCAN made and undid 12 defects in it, to let it settle, and relaxed its atoms and its period. A real interface has many local structures, and this is only one model. The disorder of so small a cell leaves a built-in field of about 0.5 V/nm in the film, in HSE06, which shifts its levels with depth.", "method": "Plane-wave PAW DFT in our DFT code, with waves that fade out about a cutoff of 510 eV and end at 561, the one k-point (¼, ¼, ¼) and 0.01 eV of Gaussian smearing. The meta-GGA r²SCAN and the screened hybrid HSE06 each relaxed all the atoms, at a fixed lattice. The learned potential PET-MAD, which knows no charge, relaxed 70 starts near this site and proposed 24 forms. Rough neutral single points, and then the relaxed states' orbitals, suggested which charges could be stable with the Fermi level between about -0.3 and 1.6 eV on HSE06's scale below. No charge past ±4 was tried, nor past ±2 in a cell that differs from the clean one only by an O atom or an added H. r²SCAN relaxed the likeliest forms, and some that were built by rule, with the charge +3, +2, +1, 0, −1, −2, −3 or −4. In each charge that it held, it also relaxed any new form among the lowest two that another learned potential found from those forms and 32 or more distortions. That search had two rounds, whose starts and forms are counted together, repeats included. The second had more and other distortions, and handed up to twice as many forms to r²SCAN. HSE06 relaxed the lowest of them and further starts, with the charge +3, +2, +1, 0, −1, −2 or −3. Each charge's lowest state was then solved again, in every functional, with a free spin and a search for lower electronic states. A charge counts only if it stays at the defect. Its periodic images are removed by this study's own solution of Komsa and Pasquarello's model, with a Gaussian charge and a fitted dipole between layers of calculated permittivity, lined up at the far atoms. As a check, HSE06 relaxed each state again in a cell of twice the area, without that search. A layer's band edges are calculated apart, in the same functional on a k-mesh, and lined up by the potential at its inner atoms. They are the bulk material's, and lack a thin layer's confinement, though a monolayer's are those of the lone sheet. A crystal's have r²SCAN's shift from spin–orbit coupling, which nothing else has, and a glass's lie in the tails of its bands. No energy has vibrations or temperature.", "known_errors": "Against 10 measured levels of dangling bonds at Si and SiC under SiO₂, HSE06 was 0.58 eV off on average (28% of the gap). That failed our check, as it did no better between like cases than predicting no change. On Si its +1/0 levels were on average 0.31 eV too low (28%), and its 0/−1 levels 0.13 eV too high (12%). On SiC those of a C adatom over a second-layer C, which may not be the measured centre, were 2.01 eV too high (62%). Against 46 measured levels of main-group defects in bulk crystals, placed in the middle of such stacks' channels, HSE06 gave a value for 43, and was 0.13 eV off on average (7% of the gap). That missed our marks, but beat predicting no change between like cases. Against 24 measured levels of transition metals placed likewise, HSE06 was 0.18 eV off on average (13% of the gap). That passed our check. Against 9 measured levels in insulators, which are less surely assigned, HSE06 gave a value for 7, and was 0.54 eV off on average (8% of the insulator's calculated gap), mostly too low. That missed our marks, but beat predicting no change between like cases. Against 36 measured valence offsets at insulators, HSE06 was 0.73 eV off on average (36% of their size), mostly too low. That missed our marks, but beat predicting no change between like cases. HSE06's isotropic hyperfine couplings were a median of 22% from 9 measured ones. That missed our marks, but beat predicting no change between like cases. This stack's HSE06 barrier for electrons from the valence edge of InP into amorphous Al₂O₃, as a mean over its interfaces, is 0.16 eV (4%) over the median of 2 laboratories' measurements, which span 0.6 eV. A 4×4 k-mesh moved r²SCAN's formation energies of seven defects by up to 0.03 eV (about 1%) in a stack on Si that is 12 Å wide, and a Si vacancy's by 0.18 eV (about 5%) in one of 11 Å. The search for forms had one round unless the method says two, and it can miss a lower one, above all in a glass. After one round, a harder search put some charge over 0.1 eV lower in r²SCAN in 18 of 70 random defects, by 0.55 eV on average (19% of those formation energies) and up to 1.3. After two, a third round did so in 8 of 50 others, by 0.47 eV on average (23% of those formation energies) and up to 1.0. A state with fewer than two unpaired electrons had our DFT code's light search for lower electronic states, and its standard one lowered none of 180 such states. In 139 defects, VASP's r²SCAN levels on the same structures differed by 0.02 eV on average (0.8% of the first layer's HSE06 gap).", "conventions": "Edges, levels and orbitals count from each functional's own valence edge of InP, where that layer comes nearest to the defect. A formation energy has the Fermi level there, and exchanges atoms with black P. A solid element has its r²SCAN structure, a dense k-mesh, and no spin unless it's Cr, Mn, Fe, Co or Ni. Atoms keep their numbers in the clean stack. The near atoms' places count from the defect's centre, with z across the layers. Each is at its periodic image nearest that, so a bond may cross the cell's edge. An IAO charge is an atom's charge in our DFT code's intrinsic atomic orbitals. A distortion includes any shift of whole layers against each other, which so small a cell can exaggerate.", "the_site_in_the_clean_stack_in_HSE06": {"atoms": [{"atom": "P25", "bonds_angstrom": ["In 2.555", "In 2.562", "In 2.571", "In 2.577"], "bond_angles_degrees": [108.1, 108.6, 108.7, 109.4, 109.7, 112.3], "iao_charge": -0.32}], "distances_between_its_neighbours_angstrom": [4.15, 4.16, 4.18, 4.2, 4.2, 4.26]}, "band_edges_eV": {"HSE06": {"InP": {"valence": 0.0, "conduction": 1.32}, "amorphous Al₂O₃": {"valence": -1.27, "conduction": 4.17}}, "HISS": {"InP": {"valence": 0.0, "conduction": 1.7}, "amorphous Al₂O₃": {"valence": -1.71, "conduction": 4.79}}, "TASK": {"InP": {"valence": 0.0, "conduction": 1.78}, "amorphous Al₂O₃": {"valence": -0.79, "conduction": 5.32}}, "r²SCAN": {"InP": {"valence": 0.0, "conduction": 1.0}, "amorphous Al₂O₃": {"valence": -0.72, "conduction": 3.65}}, "G₀W₀ from HSE06, in the bulk crystal, on HSE06's scale, with no like correction to the defect's levels": {"known_error": "G₀W₀'s edges aren't shown to be better than the hybrids'. It has no vertex terms or vibrations, its gap of Si is 1.41 eV, or 26% over the 1.12 measured at room temperature, and a start from r²SCAN made seven crystals' gaps 6 to 15% narrower.", "InP": {"valence": -0.57, "conduction": 0.9}}}, "lowest held charges as the Fermi level rises through the gap of InP": {"HSE06": ["+3", "+1", "−1"], "HISS": ["+3", "+1", "−1"], "TASK": ["+1", "−1"], "r²SCAN": ["+3", "+1", "−1"]}, "charge_transition_levels": [{"charges": "+3/+2", "eV": {"HSE06": 0.48, "HISS": 0.64, "TASK": 0.11, "r²SCAN": 0.33}, "against InP": {"in the gap": ["HSE06", "HISS", "TASK", "r²SCAN"]}, "in_HSE06": {"both_charges_can_be_the_lowest": false, "mass_weighted_distortion_angstrom_root_u": 7.7, "from the edges of InP, eV": {"over_valence": 0.48, "under_conduction": 0.84}, "from the edges of amorphous Al₂O₃, eV": {"over_valence": 1.75, "under_conduction": 3.69}, "at the fixed atoms of charge +3": {"vertical_level_eV": 0.98, "relaxation_energy_eV": 0.49}, "at the fixed atoms of charge +2": {"vertical_level_eV": -0.16, "relaxation_energy_eV": 0.64}, "eV in a cell of twice the area": 0.5}}, {"charges": "+3/+1", "eV": {"HSE06": 0.3, "HISS": 0.5, "TASK": -0.09, "r²SCAN": 0.01}, "against InP": {"in the gap": ["HSE06", "HISS", "r²SCAN"], "under the valence edge": ["TASK"]}, "in_HSE06": {"both_charges_can_be_the_lowest": true, "mass_weighted_distortion_angstrom_root_u": 16.2, "note": "The two charges differ in their bonds, so the distortion and any relaxation energy include that rebonding, which may have a barrier.", "from the edges of InP, eV": {"over_valence": 0.3, "under_conduction": 1.02}, "from the edges of amorphous Al₂O₃, eV": {"over_valence": 1.57, "under_conduction": 3.87}, "eV in a cell of twice the area": 0.32}}, {"charges": "+2/+1", "eV": {"HSE06": 0.12, "HISS": 0.36, "TASK": -0.3, "r²SCAN": -0.32}, "against InP": {"in the gap": ["HSE06", "HISS"], "under the valence edge": ["TASK", "r²SCAN"]}, "in_HSE06": {"both_charges_can_be_the_lowest": false, "mass_weighted_distortion_angstrom_root_u": 9.8, "note": "The two charges differ in their bonds, so the distortion and any relaxation energy include that rebonding, which may have a barrier.", "from the edges of InP, eV": {"over_valence": 0.12, "under_conduction": 1.2}, "from the edges of amorphous Al₂O₃, eV": {"over_valence": 1.39, "under_conduction": 4.05}, "at the fixed atoms of charge +2": {"vertical_level_eV": 0.81, "relaxation_energy_eV": 0.69}, "eV in a cell of twice the area": 0.14}}, {"charges": "+1/0", "eV": {"HSE06": 1.14, "HISS": 1.38, "TASK": 0.88, "r²SCAN": 0.81}, "against InP": {"in the gap": ["HSE06", "HISS", "TASK", "r²SCAN"]}, "in_HSE06": {"both_charges_can_be_the_lowest": false, "mass_weighted_distortion_angstrom_root_u": 12.8, "note": "The two charges differ in their bonds, so the distortion and any relaxation energy include that rebonding, which may have a barrier.", "from the edges of InP, eV": {"over_valence": 1.14, "under_conduction": 0.18}, "from the edges of amorphous Al₂O₃, eV": {"over_valence": 2.4, "under_conduction": 3.03}, "at the fixed atoms of charge +1": {"vertical_level_eV": 1.66, "relaxation_energy_eV": 0.52}, "at the fixed atoms of charge 0": {"vertical_level_eV": 0.7, "relaxation_energy_eV": 0.43}, "eV in a cell of twice the area": 1.08}}, {"charges": "+1/−1", "eV": {"HSE06": 1.05, "HISS": 1.31, "TASK": 0.76, "r²SCAN": 0.74}, "against InP": {"in the gap": ["HSE06", "HISS", "TASK", "r²SCAN"]}, "in_HSE06": {"both_charges_can_be_the_lowest": true, "mass_weighted_distortion_angstrom_root_u": 18.9, "note": "The two charges differ in their bonds, so the distortion and any relaxation energy include that rebonding, which may have a barrier.", "from the edges of InP, eV": {"over_valence": 1.05, "under_conduction": 0.27}, "from the edges of amorphous Al₂O₃, eV": {"over_valence": 2.31, "under_conduction": 3.12}, "eV in a cell of twice the area": 1.0}}, {"charges": "0/−1", "eV": {"HSE06": 0.96, "HISS": 1.25, "TASK": 0.63, "r²SCAN": 0.67}, "against InP": {"in the gap": ["HSE06", "HISS", "TASK", "r²SCAN"]}, "in_HSE06": {"both_charges_can_be_the_lowest": false, "mass_weighted_distortion_angstrom_root_u": 13.1, "note": "The two charges differ in their bonds, so the distortion and any relaxation energy include that rebonding, which may have a barrier.", "from the edges of InP, eV": {"over_valence": 0.96, "under_conduction": 0.37}, "from the edges of amorphous Al₂O₃, eV": {"over_valence": 2.22, "under_conduction": 3.22}, "at the fixed atoms of charge 0": {"vertical_level_eV": 1.48, "relaxation_energy_eV": 0.52}, "at the fixed atoms of charge −1": {"vertical_level_eV": 0.43, "relaxation_energy_eV": 0.52}, "eV in a cell of twice the area": 0.93}}], "U = E(q+1) + E(q−1) − 2E(q), in eV, by q": {"+2": {"HSE06": -0.36, "HISS": -0.28, "TASK": -0.41, "r²SCAN": -0.65}, "+1": {"HSE06": 1.02, "HISS": 1.02, "TASK": 1.18, "r²SCAN": 1.13}, "0": {"HSE06": -0.18, "HISS": -0.13, "TASK": -0.25, "r²SCAN": -0.14}, "−1": {"r²SCAN": 0.77}}, "charge_states": [{"charge": "+3", "formation_energy_eV": {"r²SCAN": 2.05}, "in_HSE06": {"net_spin_moment_mu_B": 0, "atoms": [{"atom": "In34", "bonds_angstrom": {"P42": 2.474, "P41": 2.485, "P26": 2.491}, "bond_angles_degrees": [118.0, 118.6, 119.9], "iao_charge": 0.44, "iao_charge_in_the_clean_stack": 0.32}, {"atom": "In20", "bonds_angstrom": {"P10": 2.479, "P28": 2.496, "P11": 2.519}, "bond_angles_degrees": [114.2, 116.1, 128.5], "iao_charge": 0.44, "iao_charge_in_the_clean_stack": 0.32}, {"atom": "In35", "bonds_angstrom": {"P46": 2.487, "P43": 2.489, "P32": 2.495}, "bond_angles_degrees": [117.9, 118.1, 119.9], "iao_charge": 0.44, "iao_charge_in_the_clean_stack": 0.32}, {"atom": "In17", "bonds_angstrom": {"P9": 2.459, "P14": 2.487, "P30": 2.494}, "bond_angles_degrees": [117.9, 118.2, 120.9], "iao_charge": 0.46, "iao_charge_in_the_clean_stack": 0.34}], "distances_across_the_defect_angstrom": {"In34–In35": 5.1, "In34–In20": 5.12, "In35–In17": 5.18, "In34–In17": 5.25, "In20–In17": 5.25, "In20–In35": 5.3}, "new_bonds_angstrom": {"In8–O175": 2.33, "O165–Al213": 2.28, "Al220–O228": 1.99}, "largest_move_of_a_host_atom_angstrom": {"within 5 Å": 0.65, "beyond": 0.56}, "localised_orbitals": [{"eV": 0.92, "spin": "both", "filling": 0.0, "share_on_the_near_atoms": 0.7, "largest_shares": {"In34": 0.15, "In35": 0.14, "In20": 0.12, "In17": 0.09}}, {"eV": 1.54, "spin": "both", "filling": 0.0, "share_on_the_near_atoms": 0.51, "largest_shares": {"In20": 0.15, "In35": 0.06, "In7": 0.05, "In34": 0.04}}, {"eV": 1.8, "spin": "both", "filling": 0.0, "share_on_the_near_atoms": 0.43, "largest_shares": {"In17": 0.18, "In22": 0.03, "P14": 0.03, "P9": 0.03}}], "included_correction_for_periodic_images_eV": 0.38, "near_atoms_angstrom": {"In34": [1.78, -1.76, 1.89], "In35": [-1.85, 1.82, 1.85], "In20": [1.94, 1.74, -1.85], "In17": [-1.91, -1.83, -1.83], "P11": [-0.16, 2.72, -2.83], "P26": [2.97, -2.89, 0.02], "P28": [2.91, 2.96, 0.11], "P9": [-0.02, -2.98, -2.89], "P41": [-0.08, -2.96, 3.02], "P32": [-3.04, 2.96, -0.02], "P42": [2.95, 0.08, 3.07], "P30": [-3.07, -2.96, 0.07], "P43": [-0.02, 2.99, 3.05], "P46": [-3.03, -0.03, 3.03], "P14": [-3.13, -0.01, -3.01], "P10": [2.99, -0.02, -3.24], "In18": [1.37, -4.36, -1.28]}}, "change of HSE06's formation energy in a cell of twice the area, eV": 0.01}, {"charge": "+2", "formation_energy_eV": {"HSE06": 1.72, "HISS": 1.68, "r²SCAN": 2.38}, "in_HSE06": {"net_spin_moment_mu_B": 1, "atoms": [{"atom": "In34", "bonds_angstrom": {"P42": 2.534, "P41": 2.549, "P26": 2.553}, "bond_angles_degrees": [109.2, 109.7, 110.8], "iao_charge": 0.21, "iao_charge_in_the_clean_stack": 0.32}, {"atom": "In20", "bonds_angstrom": {"P10": 2.495, "P28": 2.498, "P11": 2.526}, "bond_angles_degrees": [112.7, 115.7, 126.4], "iao_charge": 0.4, "iao_charge_in_the_clean_stack": 0.32}, {"atom": "In35", "bonds_angstrom": {"P46": 2.501, "P43": 2.504, "P32": 2.518}, "bond_angles_degrees": [114.6, 116.5, 116.6], "iao_charge": 0.37, "iao_charge_in_the_clean_stack": 0.32}, {"atom": "In17", "bonds_angstrom": {"P9": 2.468, "P30": 2.495, "P14": 2.501}, "bond_angles_degrees": [116.5, 117.9, 119.4], "iao_charge": 0.43, "iao_charge_in_the_clean_stack": 0.34}], "distances_across_the_defect_angstrom": {"In34–In35": 4.41, "In34–In20": 4.5, "In34–In17": 4.67, "In35–In17": 4.9, "In20–In35": 4.96, "In20–In17": 5.03}, "new_bonds_angstrom": {"In8–O175": 2.39, "O165–Al213": 2.29, "Al220–O228": 2.01}, "largest_move_of_a_host_atom_angstrom": {"within 5 Å": 0.52, "beyond": 0.55}, "hirshfeld_spins": {"In34": 0.33, "In35": 0.12, "In20": 0.08, "In17": 0.06}, "hyperfine_couplings_MHz": [{"atom": "In34", "isotope": "In-115", "isotropic": 1142.9, "principal_values": [1050.2, 1051.5, 1326.9]}, {"atom": "In35", "isotope": "In-115", "isotropic": 79.6, "principal_values": [51.2, 51.9, 135.6]}, {"atom": "P42", "isotope": "P-31", "isotropic": 39.4, "principal_values": [21.5, 23.9, 72.9]}, {"atom": "P41", "isotope": "P-31", "isotropic": 40.8, "principal_values": [23.7, 26.0, 72.6]}], "localised_orbitals": [{"eV": -0.07, "spin": "up", "filling": 1.0, "share_on_the_near_atoms": 0.75, "largest_shares": {"In34": 0.28, "In35": 0.1, "In20": 0.07, "P42": 0.05}}, {"eV": 0.74, "spin": "down", "filling": 0.0, "share_on_the_near_atoms": 0.75, "largest_shares": {"In34": 0.23, "In35": 0.13, "In20": 0.09, "In17": 0.07}}, {"eV": 1.42, "spin": "up", "filling": 0.0, "share_on_the_near_atoms": 0.51, "largest_shares": {"In20": 0.19, "In7": 0.1, "In17": 0.06, "P10": 0.05}}, {"eV": 1.53, "spin": "down", "filling": 0.0, "share_on_the_near_atoms": 0.47, "largest_shares": {"In20": 0.15, "In7": 0.1, "In17": 0.06, "P10": 0.05}}], "included_correction_for_periodic_images_eV": 0.15, "near_atoms_angstrom": {"In34": [1.45, -1.41, 1.55], "In35": [-1.7, 1.67, 1.74], "In20": [1.85, 1.65, -1.73], "In17": [-1.84, -1.78, -1.74], "P11": [-0.16, 2.72, -2.82], "P26": [2.93, -2.85, 0.05], "P9": [-0.02, -2.99, -2.89], "P28": [2.91, 2.96, 0.11], "P41": [-0.05, -2.91, 2.97], "P42": [2.91, 0.04, 3.03], "P32": [-3.01, 2.93, 0.0], "P43": [-0.02, 2.98, 3.04], "P30": [-3.07, -2.96, 0.08], "P46": [-3.03, -0.03, 3.01], "P14": [-3.11, -0.01, -2.99], "P10": [2.98, -0.01, -3.2], "In18": [1.4, -4.35, -1.27]}}, "change of HSE06's formation energy in a cell of twice the area, eV": 0.03}, {"charge": "+1", "formation_energy_eV": {"HSE06": 1.84, "HISS": 2.04, "r²SCAN": 2.06}, "in_HSE06": {"net_spin_moment_mu_B": 0, "atoms": [{"atom": "In34", "bonds_angstrom": {"P42": 2.584, "P41": 2.595, "P26": 2.674}, "bond_angles_degrees": [98.1, 99.5, 104.8], "iao_charge": 0.15, "iao_charge_in_the_clean_stack": 0.32}, {"atom": "In20", "bonds_angstrom": {"P28": 2.492, "P10": 2.5, "P11": 2.522}, "bond_angles_degrees": [112.5, 116.4, 125.9], "iao_charge": 0.41, "iao_charge_in_the_clean_stack": 0.32}, {"atom": "In35", "bonds_angstrom": {"P46": 2.587, "P43": 2.59, "P32": 2.672}, "bond_angles_degrees": [99.7, 101.2, 105.2], "iao_charge": 0.18, "iao_charge_in_the_clean_stack": 0.32}, {"atom": "In17", "bonds_angstrom": {"P9": 2.477, "P30": 2.492, "P14": 2.507}, "bond_angles_degrees": [116.8, 117.4, 118.6], "iao_charge": 0.43, "iao_charge_in_the_clean_stack": 0.34}], "distances_across_the_defect_angstrom": {"In34–In35": 3.32, "In34–In20": 4.28, "In35–In17": 4.36, "In34–In17": 4.38, "In20–In35": 4.44, "In20–In17": 5.02}, "new_bonds_angstrom": {"In8–O175": 2.46, "Al220–O228": 2.03}, "largest_move_of_a_host_atom_angstrom": {"within 5 Å": 0.48, "beyond": 0.53}, "localised_orbitals": [{"eV": -0.36, "spin": "both", "filling": 1.0, "share_on_the_near_atoms": 0.46, "largest_shares": {"In34": 0.1, "In35": 0.09, "P42": 0.04, "P41": 0.04}}, {"eV": 1.55, "spin": "both", "filling": 0.0, "share_on_the_near_atoms": 0.53, "largest_shares": {"In20": 0.2, "In7": 0.1, "In17": 0.05, "P10": 0.05}}, {"eV": 1.81, "spin": "both", "filling": 0.0, "share_on_the_near_atoms": 0.61, "largest_shares": {"In17": 0.2, "In35": 0.08, "In34": 0.06, "In20": 0.05}}, {"eV": 1.95, "spin": "both", "filling": 0.0, "share_on_the_near_atoms": 0.63, "largest_shares": {"In34": 0.16, "In35": 0.15, "P32": 0.06, "P26": 0.04}}], "included_correction_for_periodic_images_eV": 0.01, "near_atoms_angstrom": {"In34": [1.13, -1.12, 1.45], "In35": [-1.24, 1.21, 1.45], "In20": [1.84, 1.67, -1.72], "In17": [-1.84, -1.74, -1.71], "P26": [2.81, -2.72, 0.12], "P11": [-0.15, 2.74, -2.83], "P32": [-2.88, 2.8, 0.07], "P41": [-0.04, -2.88, 2.95], "P9": [-0.03, -2.97, -2.87], "P42": [2.86, 0.02, 2.99], "P28": [2.92, 2.97, 0.12], "P43": [-0.05, 2.92, 2.99], "P46": [-2.96, 0.01, 2.97], "P30": [-3.07, -2.95, 0.09], "P14": [-3.11, 0.0, -2.98], "P10": [2.98, 0.0, -3.19], "In18": [1.4, -4.31]}}, "change of HSE06's formation energy in a cell of twice the area, eV": 0.05, "higher_forms_without_the_electronic_search": {"r²SCAN": [{"eV_higher": 0.03, "net_spin_moment_mu_B": 0, "new_bonds_angstrom": {"In20–In34": 3.2}}, {"eV_higher": 0.1, "net_spin_moment_mu_B": 0}, {"eV_higher": 0.21, "net_spin_moment_mu_B": 0}]}}, {"charge": "0", "formation_energy_eV": {"HSE06": 2.98, "HISS": 3.41, "r²SCAN": 2.87}, "in_HSE06": {"net_spin_moment_mu_B": 1, "atoms": [{"atom": "In34", "bonds_angstrom": {"P42": 2.599, "P26": 2.667, "P41": 2.692}, "bond_angles_degrees": [96.3, 98.1, 99.7], "iao_charge": 0.16, "iao_charge_in_the_clean_stack": 0.32}, {"atom": "In20", "bonds_angstrom": {"P28": 2.593, "P10": 2.617, "P11": 2.673}, "bond_angles_degrees": [99.8, 103.8, 110.9], "iao_charge": 0.17, "iao_charge_in_the_clean_stack": 0.32}, {"atom": "In35", "bonds_angstrom": {"P46": 2.567, "P43": 2.588, "P32": 2.622}, "bond_angles_degrees": [103.5, 104.4, 107.9], "iao_charge": 0.19, "iao_charge_in_the_clean_stack": 0.32}, {"atom": "In17", "bonds_angstrom": {"P9": 2.484, "P30": 2.506, "P14": 2.514}, "bond_angles_degrees": [115.7, 117.6, 120.8], "iao_charge": 0.45, "iao_charge_in_the_clean_stack": 0.34}], "distances_across_the_defect_angstrom": {"In34–In20": 3.29, "In34–In35": 3.51, "In20–In35": 4.0, "In34–In17": 4.34, "In20–In17": 4.45, "In35–In17": 4.49}, "largest_move_of_a_host_atom_angstrom": {"within 5 Å": 0.61, "beyond": 0.17}, "hirshfeld_spins": {"In35": 0.21, "In20": 0.2, "P10": 0.06, "P46": 0.05}, "hyperfine_couplings_MHz": [{"atom": "In20", "isotope": "In-115", "isotropic": 2957.2, "principal_values": [2903.9, 2917.3, 3050.6]}, {"atom": "In35", "isotope": "In-115", "isotropic": 1875.8, "principal_values": [1810.0, 1815.0, 2002.5]}, {"atom": "In7", "isotope": "In-115", "isotropic": 813.6, "principal_values": [802.2, 804.1, 834.4]}, {"atom": "In34", "isotope": "In-115", "isotropic": -460.9, "principal_values": [-487.8, -462.4, -432.5]}], "localised_orbitals": [{"eV": 0.79, "spin": "up", "filling": 1.0, "share_on_the_near_atoms": 0.71, "largest_shares": {"In35": 0.18, "In20": 0.17, "P10": 0.06, "In34": 0.06}}, {"eV": 1.42, "spin": "down", "filling": 0.0, "share_on_the_near_atoms": 0.64, "largest_shares": {"In20": 0.17, "In35": 0.14, "P10": 0.06, "In34": 0.06}}, {"eV": 1.82, "spin": "up", "filling": 0.0, "share_on_the_near_atoms": 0.55, "largest_shares": {"In17": 0.18, "In34": 0.07, "In35": 0.06, "P9": 0.04}}, {"eV": 1.89, "spin": "down", "filling": 0.0, "share_on_the_near_atoms": 0.5, "largest_shares": {"In17": 0.19, "In35": 0.05, "In34": 0.04, "P9": 0.04}}], "included_correction_for_periodic_images_eV": 0.0, "near_atoms_angstrom": {"In34": [1.25, -0.96, 1.22], "In20": [1.53, 1.2, -1.24], "In35": [-1.37, 1.35, 1.51], "In17": [-1.81, -1.69, -1.77], "P11": [-0.15, 2.66, -2.73], "P41": [0.03, -2.72, 2.84], "P26": [2.9, -2.72, 0.07], "P9": [0.05, -2.9, -2.87], "P32": [-2.93, 2.89, 0.07], "P42": [2.87, 0.09, 2.96], "P28": [2.86, 2.98, 0.1], "P30": [-3.03, -2.85, 0.09], "P43": [-0.04, 3.0, 3.01], "P46": [-3.01, 0.06, 3.01], "P10": [3.01, 0.16, -3.13], "P14": [-3.15, 0.03, -3.03], "In18": [1.45, -4.3, -1.25]}}, "change of HSE06's formation energy in a cell of twice the area, eV": 0.0}, {"charge": "−1", "formation_energy_eV": {"HSE06": 3.93, "HISS": 4.66, "r²SCAN": 3.54}, "in_HSE06": {"net_spin_moment_mu_B": 0, "atoms": [{"atom": "In34", "bonds_angstrom": {"P26": 2.567, "P42": 2.576, "P41": 2.774, "In20": 3.104}, "bond_angles_degrees": [96.3, 97.5, 100.1, 102.5, 108.4, 148.6], "iao_charge": 0.2, "iao_charge_in_the_clean_stack": 0.32}, {"atom": "In20", "bonds_angstrom": {"P28": 2.575, "P10": 2.617, "P11": 2.754, "In34": 3.104}, "bond_angles_degrees": [96.6, 99.6, 101.3, 106.8, 112.0, 139.8], "iao_charge": 0.18, "iao_charge_in_the_clean_stack": 0.32}, {"atom": "In35", "bonds_angstrom": {"P32": 2.586, "P46": 2.59, "P43": 2.803, "In17": 3.148}, "bond_angles_degrees": [95.1, 96.1, 101.5, 103.3, 107.1, 149.4], "iao_charge": 0.18, "iao_charge_in_the_clean_stack": 0.32}, {"atom": "In17", "bonds_angstrom": {"P30": 2.571, "P14": 2.611, "P9": 2.679, "In35": 3.148}, "bond_angles_degrees": [97.2, 99.9, 100.7, 101.6, 109.3, 145.4], "iao_charge": 0.2, "iao_charge_in_the_clean_stack": 0.34}], "distances_across_the_defect_angstrom": {"In34–In20": 3.1, "In35–In17": 3.15, "In34–In35": 3.82, "In20–In35": 3.91, "In34–In17": 3.94, "In20–In17": 3.96}, "new_bonds_angstrom": {"In17–In35": 3.15, "In20–In34": 3.1}, "largest_move_of_a_host_atom_angstrom": {"within 5 Å": 0.62, "beyond": 0.22}, "localised_orbitals": [{"eV": 0.54, "spin": "both", "filling": 1.0, "share_on_the_near_atoms": 0.72, "largest_shares": {"In20": 0.11, "In17": 0.11, "In35": 0.1, "In34": 0.07}}, {"eV": 1.93, "spin": "both", "filling": 0.0, "share_on_the_near_atoms": 0.34, "largest_shares": {"In17": 0.06, "In35": 0.05, "In20": 0.04, "In34": 0.04}}, {"eV": 2.2, "spin": "both", "filling": 0.0, "share_on_the_near_atoms": 0.47, "largest_shares": {"In34": 0.08, "In35": 0.08, "In17": 0.06, "In20": 0.05}}], "included_correction_for_periodic_images_eV": 0.04, "near_atoms_angstrom": {"In34": [1.57, -1.01, 1.1], "In35": [-1.6, 1.1, 1.08], "In20": [1.63, 1.14, -1.13], "In17": [-1.63, -1.1, -1.17], "P11": [-0.11, 2.62, -2.67], "P9": [-0.14, -2.73, -2.69], "P41": [0.08, -2.68, 2.75], "P43": [-0.15, 2.79, 2.78], "P26": [3.01, -2.84, 0.01], "P30": [-3.04, -2.84, 0.09], "P28": [2.91, 3.0, 0.11], "P42": [2.95, 0.09, 2.98], "P46": [-3.02, 0.04, 2.96], "P32": [-3.04, 2.96, 0.0], "P14": [-3.12, 0.07, -2.98], "P10": [3.02, 0.15, -3.11], "In18": [1.38, -4.24, -1.31]}}, "change of HSE06's formation energy in a cell of twice the area, eV": -0.03, "higher_forms_without_the_electronic_search": {"HSE06": [{"eV_higher": 0.15, "net_spin_moment_mu_B": 0, "new_bonds_angstrom": {"In17–In20": 3.11, "In34–In35": 3.16}}], "r²SCAN": [{"eV_higher": 0.18, "net_spin_moment_mu_B": 0, "new_bonds_angstrom": {"In17–In20": 3.1, "In34–In35": 3.15}, "broken_bonds_angstrom": {"In3–O118": 2.82}}, {"eV_higher": 0.55, "net_spin_moment_mu_B": 0, "new_bonds_angstrom": {"In17–In34": 3.14, "In20–In35": 3.18}}]}}], "to_add_to_HSE06's_formation_energies_eV": {"with P from InP that is in equilibrium with the element In": -0.67}, "HSE06's levels beyond that range, without the electronic search, eV": {"−1/−2": 1.78, "−1/−3": 1.76}, "charges_tried_and_not_held": {"r²SCAN": {"−4": "an electron lay in the stack's own empty states, wholly or in part"}}, "agreement_of_the_functionals": {"formation_energies_of_one_sign": "5 of 5"}, "run_times": ["r²SCAN relaxation in our DFT code, 59 runs (261 to 262 atoms): 101 to 1,709 s each on 16 vCPUs (AMD EPYC, AMD EPYC 9755, Intel Xeon, Intel Xeon Platinum 8488C).", "search of the defect's forms with the learned potential PET-MAD, 2 runs (261 atoms): 265 to 338 s each on 16 vCPUs (AMD EPYC).", "r²SCAN single point with a search for lower states in our DFT code, 9 runs (261 to 262 atoms): 168 to 1,321 s each on 16 vCPUs (AMD EPYC, Intel Xeon).", "r²SCAN rough single points on the proposed forms in our DFT code, 3 runs (261 atoms): 146 to 610 s each on 16 vCPUs (Intel Xeon).", "relaxations with a learned potential, and not DFT, 14 runs (261 atoms): 5 to 13 s each on one shared H100.", "HSE06 relaxation in our DFT code, 13 runs (261 to 262 atoms): 195 to 3,950 s each on 32 vCPUs (AMD EPYC, Intel Xeon).", "HSE06 single point with a search for lower states in our DFT code (262 atoms): 54 s on one H200.", "HSE06 single point with a search for lower states in our DFT code, 12 runs (261 atoms): 45 to 55 s each on one H100.", "HISS single point with a search for lower states in our DFT code, 5 runs (261 atoms): 60 to 65 s each on one H100.", "HISS single point with a search for lower states in our DFT code (262 atoms): 61 s on one H200.", "TASK single point with a search for lower states in our DFT code, 5 runs (261 atoms): 14 to 19 s each on one H100.", "TASK single point with a search for lower states in our DFT code (262 atoms): 163 s on 16 vCPUs (AMD EPYC).", "r²SCAN relaxation in our DFT code (262 atoms): 13 s on one H100.", "HSE06 relaxation in our DFT code (524 atoms): 54 s on one H200.", "HSE06 relaxation in our DFT code, 5 runs (523 atoms): 45 to 114 s each on one H100."]}